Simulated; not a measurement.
{"formula": "Co3O2F4", "space_group": "P-1", "property": "relaxed structure and formation energy", "method": {"name": "r²SCAN+U (U = 2.3 eV on Co)", "program": "dft", "known_error": "On oxides and halides with a U in our tests, it missed measured formation enthalpies by 0.03 eV per atom and volumes by 1% on average. Its competing phases and elements may have used any of our builds. Put on one zero, their energies agreed within 0.13 meV per atom in nine of ten, but about one magnetic run in fifty ended in another state."}, "notes": ["A learned potential took the relaxation's first steps, and DFT finished it. No distortion of lower symmetry was looked for, except any that an order of spins or orbitals brings, so the crystal may be unstable against one.", "The hull is built from a list of measured and predicted phases of these elements, in the same method. Most of those were relaxed by a learned potential and then loosely by DFT, which in a few left the potential's cell as it was.", "The energies of the metals with a U, and of O₂, F₂ and Cl₂, each have a shift that is fitted to measured formation enthalpies.", "In our tests on fluorides of Cr and Co, the method favoured the metal's higher valence by about 0.2 eV per metal atom, which bears on the energy above the hull.", "A label such as Co1 counts that element's sites, in the structure's order.", "The formation energy is relative to Co's fitted energy, O₂'s fitted energy and F₂'s fitted energy.", "r²SCAN+U can choose the wrong magnetic order, or give one to a crystal that really has none."], "caution": "Some of these results are doubtful; see the notes after them.", "values": {"formation_energy_eV_per_atom": -1.819, "energy_above_hull_meV_per_atom": 95, "band_gap_eV": 0.0, "states_at_fermi_level_per_eV_per_atom": 0.04, "unenhanced_sommerfeld_coefficient_mJ_per_K2_per_mol_of_atoms": 0.11, "density_g_per_cm3": 4.85, "volume_Å3_per_atom": 10.83, "magnetic_order": "ferrimagnetic", "kind_of_order_is_decided_in_this_method": false, "net_moment_μB_per_formula_unit": 1.0, "dimensions_of_bonding": 3, "is_polar": false, "nearest_neighbours_Å": {"Co–O": 1.75, "Co–F": 1.99}, "neighbours": {"Co1 and Co2": "2 O at 1.85 to 2.00 Å and 4 F at 1.99 to 2.05 Å [CoO₂F₄ octahedron, angles 79 to 101°]", "Co3 and Co4": "2 O at 1.75 to 1.96 Å and 4 F at 2.02 to 2.13 Å [CoO₂F₄ octahedron, uneven bonds, angles 75 to 105°]", "O1": "3 Co (1 at 1.85, 1 at 1.87 and 1 at 1.95 Å)", "O2": "3 Co (1 at 1.75, 1 at 1.96 and 1 at 2.00 Å)", "F1": "3 Co (1 at 1.99, 1 at 2.01 and 1 at 2.02 Å)", "F2 and F3": "3 Co at 2.02 to 2.08 Å", "F4": "3 Co (1 at 2.04, 1 at 2.07 and 1 at 2.13 Å)"}, "shortest_distances_of_other_pairs_Å": {"Co–Co": 2.98}, "lowest_mixture_of_other_formulas": [{"formula": "CoF2", "space_group": "P4_2/mnm", "share_of_atoms": 0.667, "formation_energy_eV_per_atom": -2.363, "structure_is_from": "the Materials Project"}, {"formula": "Co3O4", "space_group": "Fd-3m", "share_of_atoms": 0.259, "formation_energy_eV_per_atom": -1.309, "structure_is_from": "the Materials Project"}, {"formula": "O2", "share_of_atoms": 0.074}], "energy_above_that_mixture_meV_per_atom": 95}, "structure": {"cell": {"a": 5.522, "b": 5.534, "c": 7.185, "alpha": 72.49, "beta": 73.39, "gamma": 72.41}, "sites": [["Co", "1a", 0, 0, 0], ["Co", "1b", 0, 0, 0.5], ["Co", "2i", 0.3111, 0.3146, 0.1554], ["Co", "2i", 0.3055, 0.3704, 0.6774], ["O", "2i", 0.0286, 0.6661, 0.6608], ["O", "2i", 0.2387, 0.2264, 0.9674], ["F", "2i", 0.0954, 0.1161, 0.7003], ["F", "2i", 0.3074, 0.6899, 0.994], ["F", "2i", 0.3781, 0.9477, 0.3416], ["F", "2i", 0.4247, 0.4261, 0.3612]], "relaxed_in": "r²SCAN+U (U = 2.3 eV on Co)", "before_relaxation": {"source": "a calculated one from the Materials Project", "space_group": "P-1", "cell": {"a": 5.508, "b": 5.573, "c": 7.137, "alpha": 73.77, "beta": 73.52, "gamma": 72.03}, "sites": [["Co", "1a", 0, 0, 0], ["Co", "1b", 0, 0, 0.5], ["Co", "2i", 0.3057, 0.3219, 0.1594], ["Co", "2i", 0.3082, 0.3677, 0.6778], ["O", "2i", 0.0223, 0.6667, 0.6683], ["O", "2i", 0.2099, 0.2355, 0.9679], ["F", "2i", 0.09, 0.1108, 0.7027], ["F", "2i", 0.321, 0.7038, 0.9937], ["F", "2i", 0.3773, 0.942, 0.3367], ["F", "2i", 0.4182, 0.4258, 0.3659]]}}, "notes_on_the_results": {"notes": ["The states at the Fermi level are averaged over about 0.1 eV. Its bands overlap so little that this average may be what gives it most of them, so they and the Sommerfeld coefficient are only rough.", "Through its 2 O and 4 F, each Co shares edges with 2 Co, and corners with 8 Co (Co–O/F–Co 124 to 135°).", "Another structure of this formula, one from the Materials Project in space group Pmn2_1, lies 17 meV per atom below the crystal. That structure has a formation energy of −1.836 eV per atom and 10.8 Å³ per atom, and is listed with 18 atoms in its primitive cell. On its own mesh of k-points, that structure's gap is 1.3 eV in r²SCAN+U (a full calculation may find another magnetic order, and a gap that differs by about 1 eV).", "Occupations of the d shells' natural orbitals, out of 1 for each spin, with U = 2.3 eV on Co: Co1, majority 1.00, 0.99 × 3, 0.95 and minority 1.00, 0.96, 0.14, 0.09, 0.04; Co2, majority 1.00 × 3, 0.99, 0.98 and minority 1.00, 0.37, 0.28, 0.13, 0.11; Co3, majority 1.00 × 3, 0.99, 0.97 and minority 1.00, 0.33, 0.27, 0.23, 0.13; Co4, majority 1.00, 0.99 × 3, 0.97 and minority 1.00, 0.75, 0.18, 0.11, 0.07.", "The electrons with a U may settle in several states, and this is the lowest that a search found in this cell.", "Any gap is under 0.05 eV, as the valence and conduction bands touch or nearly do. They are at most 0.01 eV apart.", "The crystal comes out as a metal with its U, which suits insulators: a U favours moments, and an order of charges or orbitals that would open a gap can be missed."]}, "run_times": {"relaxation_and_ground_state": ["The learned potential PET-OMat, first guess at the structure, which DFT may not use (18 atoms): 10 s on 4 vCPUs (AMD EPYC).", "r²SCAN+U single point, 73 runs: from 15 s (36 atoms, 56 k-points, spin-polarised, light settings) to 3.2 min (18 atoms, 480 k-points, spin-polarised) on 16 vCPUs, summing to 50 min.", "r²SCAN+U single point, 2 runs (18 atoms, 36 k-points, spin-polarised, light settings): 20 to 39 s each on 4 vCPUs (Intel Xeon).", "r²SCAN+U search for the lowest filling of the orbitals, 3 runs (18 atoms, 18 k-points, spin-polarised, light settings): 3.2 to 34 min each on 4 vCPUs (Intel Xeon), summing to 58 min.", "r²SCAN+U relaxation, 4 runs (spin-polarised): from 63 s (18 atoms, 224 k-points, 10 steps) to 5.6 min (36 atoms, 105 k-points, 9 steps) on 16 vCPUs, summing to 9.0 min.", "r²SCAN+U single point with band energies, 5 runs (18 atoms, 480 k-points, spin-polarised): from 76 s (bands at 53 k-points) to 2.5 min (bands at 594 k-points) on 16 vCPUs (Intel Xeon), summing to 8.6 min.", "Together these used 22 vCPU-hours."]}}